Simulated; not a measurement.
{"material": "amorphous C₈₀Si₂₀ at 3.101 g/cm³", "family": "covalent amorphous films", "design": {"base": "C", "second": "Si", "second_percent": 20, "third": null, "third_percent": 0, "fourth": null, "fourth_percent": 0, "packing": 105}, "nominal_atomic_percent": {"C": 80.0, "Si": 20.0}, "method": "One cell of this glass, which learned potentials quenched from the melt and DFT then relaxed. One cell's values scatter about the glass's. Springs hindered gas molecules from forming while it was hot, and where there is Si they also hinder any O from bonding to C or H. The density is an input. So fast a quench leaves far more dangling bonds than a real film has, and the composition may really crystallise or unmix. VASP then calculated the cells in r²SCAN+rVV10 at one k-point, without spin. A cell counts as relaxed if no force is over 0.15 eV/Å. A learned potential proposes how the ions follow a strain or a field, and directions in which it slides are pinned. That can leave one cell's modulus a fifth too high. The moduli are Voigt's averages, an upper bound. Neighbours are counted within 0.4 Å of the sum of their covalent radii but not across four-membered rings, and their means are over the atoms other than hydrogen. The mean bond length averages each kind of bond's median, and leaves out bonds to hydrogen. The formation energy is from the elements' crystals and molecules, whose runs had their own cutoff and k-meshes, with no correction. The electrons' responses are plain r²SCAN's. The spectrum is of independent electrons on a finer mesh, with the empty bands raised by HSE06's shift. The index is at 633 nm, from ε∞ in a finite field, with that spectrum's dispersion. A defect's absorption can pull a cell's index below √ε∞.", "check_against_measurements": {"summary": "Against measurements on deposited films, at their measured densities, this method's mean error, and its root-mean-square error in a change, were: Young's modulus 15% high and 31% (9 cases, and 4 with no value); index 31% high and 76% (10 cases, and 7 with no value); dielectric constant κ 4% low and 23% (13 cases, and 1 with no value). Over amorphous materials of all sorts, they were 1% high and 2% for 50 bond lengths, and 1% high and 13% for 53 coordination numbers. The index did no better than predicting no change. No formation energy or thermal conductivity was compared.", "properties": {"Young's modulus": {"bar": "missed, with an error in a change of 31%, against a bar of 22% and 143% for predicting no change", "least_change_taken_as_resolved": "37%"}, "dielectric constant κ": {"bar": "missed, with an error in a change of 23%, against a bar of 15% and 40% for predicting no change", "least_change_taken_as_resolved": "27%"}, "mean bond length": {"bar": "missed, with an error in a change of 2.7% among films, against a bar of 2% and 22% for predicting no change", "least_change_taken_as_resolved": "4%"}, "mean coordination number": {"bar": "missed, with an error in a change of 13% (15% among films), against a bar of 10% and 69% for predicting no change", "least_change_taken_as_resolved": "17%"}}, "failed": {"refractive index": "an error in a change of 76%, against a bar of 3.5% and 18% for predicting no change"}}, "atoms_in_the_cell": {"C": 80, "Si": 20}, "density_g_per_cm3": 3.101, "youngs_modulus_gpa": 417.69, "mean_coordination": 3.74, "mean_bond_length_angstrom": 1.674, "formation_energy_ev_per_atom": 0.581, "pressure_gpa": 13.687, "bulk_modulus_gpa": 265.65, "shear_modulus_gpa": 168.703, "hse06_gap_between_levels_at_gamma_ev": 0.347, "failures": ["It gave no response to a field. Its gap in r²SCAN is under 0.25 eV, which is too narrow for a finite field."], "structure_from_the_learned_potential": {"cubic_cell_side_angstrom": 9.342, "positions_angstrom": {"C": [[7.149, 9.196, 1.799], [8.793, 2.784, 7.592], [8.529, 6.14, 8.147], [8.565, 3.166, 4.779], [3.148, 7.284, 4.463], [1.809, 6.835, 4.508], [5.017, 5.408, 5.02], [3.551, 5.8, 2.646], [4.989, 7.642, 2.814], [8.759, 8.906, 3.577], [1.214, 7.478, 5.677], [6.088, 6.275, 5.518], [8.467, 2.053, 2.34], [4.637, 0.395, 7.151], [3.985, 0.079, 8.465], [4.6, 4.99, 1.962], [6.415, 1.125, 8.922], [4.402, 5.803, 7.223], [8.191, 6.363, 4.128], [0.479, 9.231, 2.482], [6.898, 8.651, 7.433], [2.491, 8.39, 1.379], [4.794, 9.042, 2.683], [2.051, 4.329, 1.543], [1.875, 1.567, 8.381], [2.08, 3.39, 5.579], [3.525, 7.985, 5.702], [9.204, 5.769, 3.269], [7.344, 7.675, 2.124], [6.719, 9.289, 0.339], [5.92, 0.464, 2.469], [3.356, 5.565, 8.338], [4.595, 2.929, 9.005], [3.881, 1.42, 6.381], [3.252, 7.533, 0.566], [3.083, 4.169, 6.339], [7.122, 4.761, 1.923], [7.356, 5.7, 4.982], [4.799, 8.461, 6.342], [8.364, 6.875, 1.219], [1.09, 4.906, 7.51], [6.034, 6.984, 2.084], [9.247, 2.642, 3.585], [8.909, 9.231, 8.706], [1.129, 8.238, 1.61], [2.278, 2.718, 4.259], [0.749, 1.107, 5.544], [5.767, 6.36, 7.079], [0.386, 5.427, 8.672], [3.946, 6.897, 3.385], [3.609, 2.111, 4.056], [0.48, 7.21, 0.998], [7.599, 8.491, 8.785], [9.322, 2.54, 1.149], [7.772, 6.986, 9.179], [6.15, 2.476, 0.051], [2.41, 4.802, 7.49], [5.756, 1.877, 2.762], [8.41, 0.515, 2.387], [5.633, 7.764, 7.427], [4.058, 5.213, 6.037], [7.794, 8.319, 6.251], [0.494, 8.525, 8.064], [2.358, 8.146, 6.384], [1.239, 5.969, 3.447], [2.581, 6.586, 9.162], [7.794, 7.737, 3.568], [6.656, 1.59, 6.301], [4.671, 3.905, 3.016], [1.196, 6.438, 0.072], [2.256, 5.377, 2.571], [6.217, 0.71, 7.458], [6.235, 3.078, 6.508], [5.312, 4.339, 4.146], [1.506, 0.873, 2.986], [5.985, 5.584, 1.945], [1.101, 1.666, 4.168], [8.5, 5.417, 1.913], [4.272, 1.43, 5.005], [4.455, 2.473, 2.937]], "Si": [[4.479, 3.057, 7.089], [8.452, 1.837, 6.087], [9.171, 7.241, 6.903], [7.144, 3.4, 8.093], [0.308, 4.337, 0.871], [6.906, 2.913, 1.796], [0.151, 1.695, 8.909], [1.428, 2.85, 2.504], [5.975, 0.941, 4.648], [3.163, 0.526, 2.248], [2.229, 9.025, 7.974], [6.937, 3.934, 4.981], [6.825, 5.587, 8.362], [0.382, 3.842, 6.203], [3.708, 4.346, 0.464], [6.451, 8.095, 4.964], [2.076, 1.766, 6.611], [9.3, 8.913, 5.283], [3.401, 1.524, 0.09], [4.96, 8.149, 9.272]]}}, "structure_relaxed_by_dft": {"cubic_cell_side_angstrom": 9.342, "positions_angstrom": {"C": [[7.186, 9.234, 1.793], [8.81, 2.746, 7.639], [8.515, 6.133, 8.137], [8.546, 3.136, 4.81], [3.145, 7.315, 4.422], [1.803, 6.859, 4.464], [5.012, 5.399, 5.015], [3.561, 5.776, 2.645], [4.972, 7.656, 2.75], [8.748, 8.877, 3.559], [1.217, 7.456, 5.671], [6.082, 6.247, 5.54], [8.475, 2.055, 2.388], [4.665, 0.379, 7.181], [4.047, 0.043, 8.508], [4.601, 4.982, 1.935], [6.411, 1.139, 8.941], [4.384, 5.807, 7.211], [8.149, 6.336, 4.089], [0.488, 9.239, 2.474], [6.906, 8.653, 7.435], [2.487, 8.416, 1.367], [4.814, 9.065, 2.686], [2.029, 4.338, 1.501], [1.917, 1.548, 8.427], [2.052, 3.39, 5.59], [3.533, 7.963, 5.68], [9.188, 5.776, 3.239], [7.32, 7.698, 2.067], [6.848, 0.052, 0.333], [5.939, 0.477, 2.493], [3.336, 5.576, 8.328], [4.628, 2.94, 9.024], [3.899, 1.414, 6.436], [3.223, 7.538, 0.538], [3.052, 4.168, 6.337], [7.092, 4.813, 1.941], [7.355, 5.694, 4.985], [4.815, 8.444, 6.351], [8.361, 6.888, 1.198], [1.073, 4.895, 7.523], [5.951, 7.076, 1.802], [9.258, 2.644, 3.614], [8.964, 9.221, 8.69], [1.127, 8.261, 1.596], [2.27, 2.734, 4.277], [0.78, 1.082, 5.535], [5.763, 6.34, 7.057], [0.369, 5.426, 8.671], [3.964, 6.915, 3.342], [3.62, 2.148, 4.136], [0.473, 7.22, 0.993], [7.634, 8.513, 8.768], [9.292, 2.535, 1.166], [7.794, 6.996, 9.14], [6.14, 2.507, 0.086], [2.395, 4.804, 7.486], [5.785, 1.897, 2.875], [8.428, 0.522, 2.419], [5.645, 7.738, 7.45], [4.03, 5.215, 6.019], [7.798, 8.344, 6.236], [0.536, 8.504, 8.041], [2.379, 8.078, 6.39], [1.233, 5.99, 3.412], [2.546, 6.594, 9.135], [7.742, 7.703, 3.523], [6.651, 1.613, 6.322], [4.631, 3.908, 3.002], [1.169, 6.443, 0.059], [2.244, 5.384, 2.543], [6.218, 0.718, 7.466], [6.254, 3.112, 6.559], [5.284, 4.342, 4.137], [1.52, 0.889, 2.965], [5.967, 5.601, 1.831], [1.111, 1.677, 4.165], [8.477, 5.45, 1.886], [4.253, 1.417, 5.061], [4.405, 2.453, 2.964]], "Si": [[4.487, 3.07, 7.119], [8.46, 1.776, 6.13], [9.166, 7.228, 6.894], [7.183, 3.425, 8.132], [0.262, 4.329, 0.847], [6.905, 2.92, 1.844], [0.182, 1.658, 8.943], [1.429, 2.885, 2.51], [5.977, 0.985, 4.65], [3.196, 0.532, 2.256], [2.287, 8.949, 8.003], [6.926, 3.916, 5.009], [6.784, 5.598, 8.403], [0.353, 3.818, 6.253], [3.678, 4.353, 0.446], [6.443, 8.106, 4.955], [2.083, 1.751, 6.639], [9.319, 8.894, 5.262], [3.459, 1.513, 0.088], [4.976, 8.009, 9.332]]}}, "run_times": ["melt and quenches on learned NEPs in LAMMPS, and an anneal on PET-MAD-S 1.6, 6 runs (100 atoms): 3,982 to 4,100 s each on 4 vCPUs (AMD EPYC).", "r²SCAN+rVV10 relaxation in VASP, 6 runs (100 atoms): 310 to 486 s each on 16 vCPUs (AMD EPYC, Intel Xeon).", "r²SCAN response to a field in VASP (100 atoms): 2,309 s on 16 vCPUs (AMD EPYC).", "r²SCAN+rVV10 force constants in VASP (100 atoms): 752 s on 16 vCPUs (AMD EPYC).", "r²SCAN+rVV10 elastic constants in VASP, 6 runs (100 atoms): 404 to 955 s each on 16 vCPUs (AMD EPYC, Intel Xeon).", "HSE06 levels in VASP, 4 runs (100 atoms): 43 to 228 s each on 16 vCPUs (AMD EPYC, Intel Xeon).", "r²SCAN optical spectrum in VASP, 4 runs (100 atoms): 189 to 366 s each on 16 vCPUs (AMD EPYC).", "r²SCAN response to a field in VASP, with no result, 3 runs: 43 to 49 s each on 16 vCPUs (AMD EPYC)."]}